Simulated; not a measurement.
{"formula": "SrYNi2P2", "space_group": "P6_3/mmc", "property": "orbital make-up of the electronic states", "method": {"name": "r²SCAN, with Löwdin's projections of the states", "program": "our DFT code", "known_error": "In our tests on 61 crystals, our DFT code and VASP agreed within 0.05 eV on a centre and 1 point on a share nine times in ten, but another choice of orbitals often changes a share by 10 to 60% of itself, and typically moves a centre by 0.1 eV, or by 0.3 for an early metal's d and 0.7 for a metal's p."}, "notes": ["Our DFT code projects the states on free atoms' orbitals, made orthogonal by Löwdin's method, and our own script averages over energy, so counts and shares are approximate.", "A shell's centre is the mean energy of the middle 80% of its filled states, over all its element's atoms, and its marks are the means around their 10% and 90% points. Its count includes its share of the bonds, so a formally empty shell has one too.", "Energies are from the Fermi level, and states are counted down to −12 eV, or −17 for Y 4d and P 3p. A shell may have gaps between its marks, so its centre is a mean and needn't be a level. Weight in a distant band can pull a mark far out, and the centre too.", "Densities of states are of both spins, and are converged to about 5%, except beside narrow peaks and in dips. Those at the Fermi level are averaged over about 0.1 eV, so beside a steep edge they take in its tail.", "The rest of the states lies in shells that aren't named, such as most elements' outer s, or in no orbital, as between the atoms. Most metals' empty p shells aren't projected on, so their neighbours' counts and shares take in part of that weight.", "The empty d shell of Sr is projected on for the shares, and not for the counts.", "The d shells of Sr and Y are wide enough to take in part of the neighbours' states, so their weight in the filled states and at the Fermi level can be too high."], "structure": {"cell": {"a": 3.897, "c": 16.687}, "sites": [["Sr", "2b", 0, 0, 0.25], ["Y", "2a", 0, 0, 0], ["Ni", "4f", "1/3", "2/3", 0.115], ["P", "4f", "1/3", "2/3", 0.6152]], "relaxed_in": "r²SCAN", "starting_structure": "a calculated one, made by putting other elements into a structure from the Materials Project or the Crystallography Open Database and relaxing it with the learned potential PET-OMat"}, "values": {"filled_shells": {"Y 4d": {"electrons_per_atom": 2.1, "centre_eV": null, "lower_mark_eV": null, "upper_mark_eV": -0.7}, "Ni 3d": {"electrons_per_atom": 9.0, "centre_eV": -1.82, "lower_mark_eV": -3.7, "upper_mark_eV": -0.7}, "P 3p": {"electrons_per_atom": 4.2, "centre_eV": -3.58, "lower_mark_eV": -5.3, "upper_mark_eV": -0.8}}, "states_at_the_fermi_level_per_eV_per_atom": 0.3, "mean_states_per_eV_per_atom_in_ranges_from_the_fermi_level": {"−1.5 to 0 eV": 0.92, "−0.3 to 0 eV": 0.36, "0 to 0.3 eV": 0.34, "0 to 1.5 eV": 0.41}, "shares_at_the_fermi_level_percent": {"Ni 3d": 41, "P 3p": 24, "Y 4d": 17, "Sr 4d": 8, "the rest": 11}, "states_at_the_fermi_level_per_eV_per_atom_of_its_element": {"Sr 4d": 0.13, "Y 4d": 0.3, "Ni 3d": 0.37, "P 3p": 0.21}}, "ground_state": {"method": "r²SCAN", "program": "our DFT code", "energy_above_hull_meV_per_atom": 14, "magnetic_order": "none"}, "notes_on_the_results": {"notes": ["Part of Y 4d lies far down, among the s bands, which pull its lower mark down to −8.8 eV, and can pull its centre too, which comes out at −3.09 eV, so neither is given as a value.", "Within 1.5 eV of the Fermi level the density of states, per eV and atom and averaged over about 0.1 eV, is highest (1.28) at −1.25 eV. It stays above half of that from −2.33 to −0.33 eV, which reaches beyond those 1.5 eV. Within 1.5 eV of the Fermi level it is lowest (0.28) at −0.05 eV."]}, "run_times": {"this_property": ["Our DFT code, r²SCAN single point with density of states, 2 runs (12 atoms, 363 k-points, 1,444-point k-mesh for the density of states): 11 to 25 s each on 16 vCPUs.", "Of these, the runs added for the analysis of the shells (methods run: r²SCAN) used 2.9 vCPU-minutes.", "Of these, the runs added for the analysis of the Fermi level (methods run: r²SCAN) used 6.7 vCPU-minutes.", "A calculation may also rest on runs that weren't added for it."]}}